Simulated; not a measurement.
{"formula": "GdRu2", "space_group": "P6_3/mmc", "property": "the formation energy and the cohesive energy", "method": {"name": "the RPA on formation and cohesion, starting from the crystal as relaxed in r²SCAN", "program": "VASP 6.6.1", "as_run": ["VASP calculated the energy by the RPA, with exact exchange, on r²SCAN's orbitals, for the structure that r²SCAN relaxed, and moved no atom."], "by_quantity": ["formation energy: RPA"], "in_general": "Exact exchange plus correlation in the random-phase approximation (RPA), on r²SCAN's orbitals, for the relaxed crystal, its elements and most free atoms, without vibrations. It takes metals and magnets. In our tests it missed 41 measured formation enthalpies by 0.05 eV per atom on average, and r²SCAN by 0.07. Twelve light insulators' cohesive energies were 0.1 to 0.4 eV per atom below the measurements in Goldzak et al. (2022). VASP gives the exchange and correlation energies. In a second check, our DFT code repeats them for the crystal and most elements, but no free atom. Our own scripts combine and extrapolate runs with several cutoffs, k-meshes, boxes and frozen cores.", "caveats": ["In our two tests on magnetic alloys the RPA was no surer than r²SCAN: both came within 0.02 eV per atom of CoPt's measured formation enthalpy, and bound FePt about 0.1 too strongly.", "The error is judged from the changes with the k-mesh and from tests against a second program. It leaves out the RPA's own error.", "The RPA's orbitals, r²SCAN's and not PBEsol's, were chosen here partly because they matched measured energies and volumes slightly better, in tests that may have included this crystal."]}, "notes": ["VASP calculated the energy by the RPA, with exact exchange, on r²SCAN's orbitals, for the structure that r²SCAN relaxed, and moved no atom.", "In our two tests on magnetic alloys the RPA was no surer than r²SCAN: both came within 0.02 eV per atom of CoPt's measured formation enthalpy, and bound FePt about 0.1 too strongly.", "The error is judged from the changes with the k-mesh and from tests against a second program. It leaves out the RPA's own error. The calculations went as far as 32 k-points for GdRu₂, with reduced cutoffs on the finest mesh."], "caution": "Some of these results are doubtful; see the notes after them.", "structure": {"cell": {"a": 5.271, "c": 8.928}, "sites": [["Gd", "4f", "1/3", "2/3", 0.0665], ["Ru", "2a", 0, 0, 0], ["Ru", "6h", 0.83, 0.66, 0.25]], "relaxed_in": "r²SCAN", "starting_structure": "a calculated one from the Open Quantum Materials Database"}, "values": {"formation_energy_by_the_RPA_in_eV_per_atom": -0.21, "cohesive_energy_by_the_RPA_in_eV_per_atom": null}, "notes_on_the_results": {"notes": ["Formation energy by the RPA: −0.21 ± 0.07 eV per atom, from ferromagnetic hcp Gd (space group P6_3/mmc) and hcp Ru (space group P6_3/mmc), whose energies were found beforehand. VASP has no atomic dataset made for the empty states of Eu, Gd or Yb, and the error has a rough allowance for that. In our tests on four of their compounds, none with trivalent Eu or Yb, two programs' RPA formation energies differed by up to 0.05 eV per atom. Solid Gd and Ru are as r²SCAN+rVV10 relaxed them.", "r²SCAN itself gives a formation energy of −0.255 eV per atom.", "There is no cohesive energy by the RPA, since this set-up has no energy for a free atom of Gd. r²SCAN itself gives a cohesive energy of 5.79 eV per atom.", "GdRu₂ was run with spin, in the magnetic order that it was relaxed in, and r²SCAN's orbitals give it up to 6.6 μB on an atom."], "on_the_method": {"caveats": ["VASP has no atomic dataset made for the empty states of Eu, Gd or Yb, and the error has a rough allowance for that. In our tests on four of their compounds, none with trivalent Eu or Yb, two programs' RPA formation energies differed by up to 0.05 eV per atom."], "uncertainty_of_the_calculation": {"formation energy": "0.07 eV per atom"}}}, "run_times": {"this_calculation": ["Choice of k-meshes: 2 s on 4 vCPUs (AMD EPYC).", "VASP, r²SCAN ground state, 2 runs (12 atoms, spin-polarised): 70 s (2×2×2 k-mesh) and 93 min (12×12×12 k-mesh) on 16 vCPUs.", "VASP, RPA@r²SCAN total energy with its ground state (12 atoms, 2×2×2 k-mesh, 540 eV cutoff, all bands, 360 eV response cutoff, spin-polarised): 19 h on 32 vCPUs (AMD EPYC).", "VASP, RPA@r²SCAN total energy at reduced cutoffs with its ground state, 3 runs (12 atoms, 400 eV cutoff, bands to 204 eV, 139 eV response cutoff, spin-polarised): from 52 min (2×2×2 k-mesh) to 1.8 h (32 k-points) on 32 vCPUs, summing to 3.5 h.", "Together these used 751 vCPU-hours."]}}